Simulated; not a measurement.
{"formula": "V2SiO5", "space_group": "Fddd", "property": "magnetic ordering temperature, exchange couplings and magnons", "method": {"name": "r²SCAN+U (U = 1 eV on V) fit to collinear orders' energies, with a classical Monte Carlo", "program": "The DFT code and UppASD 6.0.2", "known_error": "On oxides and fluorides with a U it was mostly too low, and came within a quarter of the measured ordering temperature for 7 of 9 in our first test but only 1 of 11 in a second, where it gave 0.1 to 2 times the measured one, and it was far too high for a ferromagnetic iodide."}, "notes": ["The couplings are from the energies of collinear orders, with the relaxed crystal held. 14 runs were made, in cells of up to 32 atoms. The k-meshes have 30 to 75 points.", "The magnons are from linear spin-wave theory without anisotropy.", "The Curie–Weiss temperature is much rougher than an ordering temperature, and can have the wrong sign where couplings compete.", "A coupling's neighbours are the number of such pairs that an atom of its first site has, on average.", "With the same couplings, quantum spins S would have mean-field and Curie–Weiss temperatures (S + 1)/S times as large as these classical ones.", "With a U the couplings and magnons may still be too strong. Classical spins order too low, which can hide that in the temperature.", "The remaining notes are on the crystal's structure and ground state.", "In our tests on oxides, the gap in r²SCAN with a U missed measured ones by 0.5 eV on average, and was about as often too wide as too narrow.", "r²SCAN+U can choose the wrong magnetic order, or give one to a crystal that really has none.", "With a U, an order of the d orbitals can distort a crystal far more than it really does."], "structure": {"origin_choice": 2, "cell": {"a": 7.503, "b": 7.689, "c": 12.448}, "sites": [["V", "16c", 0, 0, 0], ["Si", "8b", 0.125, 0.125, 0.625], ["O", "8a", 0.125, 0.125, 0.125], ["O", "32h", 0.003, 0.0004, 0.3042]], "relaxed_in": "r²SCAN+U (U = 1 eV on V)", "starting_structure": "a calculated one from the Alexandria database"}, "values": {"neel_temperature_K": 205, "mean_field_temperature_K": 501, "curie_weiss_temperature_K": -377, "model_keeps_the_order": true, "magnon_bandwidth_meV": 145, "fastest_magnon_speed_km_per_s": 38, "slowest_magnon_speed_km_per_s": 16, "mean_spins_with_what_they_induce_μB": {"V": 2.0}, "chief_couplings": [{"pair": "V–V", "distance_Å": 2.69, "neighbours": 2, "spins": "opposed", "J_meV": -55.2}, {"pair": "V–V", "distance_Å": 3.63, "neighbours": 2, "spins": "parallel", "J_meV": 3.7}, {"pair": "V–V", "distance_Å": 3.66, "neighbours": 2, "spins": "opposed", "J_meV": -2.1}, {"pair": "V–V", "distance_Å": 5.24, "neighbours": 4, "spins": "opposed", "J_meV": 0.28}, {"pair": "V–V", "distance_Å": 5.37, "neighbours": 2, "spins": "parallel", "J_meV": 4.2}]}, "ground_state": {"method": "r²SCAN+U", "program": "dft", "energy_above_hull_meV_per_atom": 0, "magnetic_order": "antiferromagnetic"}, "notes_on_the_results": {"notes": ["They are fitted to E = −Σ J e·e over pairs of unit vectors, so a positive J favours parallel spins. There are 7 couplings, out to 5.4 Å, which take in those of longer bonds. Of the couplings, 2 are too small to tell from none, and taken as none. The fit misses the energies by 0.57 meV per spin, where those energies span 120 meV per spin.", "All of one atom's couplings add up to: V +129 meV. In such a sum each counts as positive where it favours this order. In the model, parallel spins lie 113 meV per spin above this order, with the structure held.", "In the model this order is stable against every small turn, so no spiral, canting or other order lies lower.", "The remaining notes are on the crystal's structure and ground state.", "The crystal's relaxation began in space group I4_1/amd with 16 atoms in the primitive cell, and didn't keep that symmetry."]}, "run_times": {"this_property": ["r²SCAN+U single point, 4 runs (16 atoms, 75 k-points, spin-polarised): 27 to 55 s each on 4 vCPUs, summing to 2.8 min.", "r²SCAN+U single point, 10 runs (32 atoms, spin-polarised): from 26 s (36 k-points) to 49 s (30 k-points) on 16 vCPUs, summing to 5.9 min.", "UppASD, classical Heisenberg Monte Carlo temperature scan with the model's ground state and spin waves (4 spins and 24 couplings per cell, supercells of some thousands of spins): 17 s on 16 vCPUs (AMD EPYC).", "Together these used 1.8 vCPU-hours."]}}